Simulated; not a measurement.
{"reaction": "TaCl4Br → TaCl3Br + Cl", "what": "Loss of Cl from bromotetrachlorotantalum as a radical, in the gas", "about": "Each species is calculated as one uncharged molecule in vacuum, in its lowest form found, whatever its form in a real solid, liquid or vapour. Molecules are chosen to fill series, and some have never been made.", "series": ["Loss of Cl from TaCl4Z as a radical, in the gas"], "method": {"program": "The DFT code, in Gaussian basis sets, with all electrons and scalar relativity (X2C).", "structures": "Shapes, conformers and spins were searched with the learned potential OrbMol-v2. The lowest few of each spin were then relaxed in PBE0-D3(BJ), which also gave the harmonic vibrations. That used x2c-TZVPPall on C and H, and the energies' basis on other atoms.", "energies": "Single points on those structures, each with a search for lower electronic states, in x2c-TZVPPall (quadruple zeta from K on) with added diffuse functions, and with no counterpoise correction. Open shells are unrestricted, and so is a singlet where that lowers it. Each species has the spin that is lowest in ωB97M-V, which is the main method. ωB97M(2) is a double hybrid. Its second-order term can fail badly for a partly filled d shell, above all in the first row.", "CCSD(T)": "On restricted Hartree–Fock orbitals, in x2c-TZVPPall, plus MP2's change on going to x2c-QZVPPall with added diffuse functions. Hf to Hg instead have cc-pwCVTZ-PP and cc-pwCVQZ-PP, with core potentials. The valence is correlated, with any shells just under it, and the rest is frozen. It isn't extrapolated to a complete basis.", "thermal_terms": "An ideal gas at 1 bar, of rigid rotors with PBE0-D3(BJ)'s unscaled harmonic vibrations. The entropy of modes under about 100 cm⁻¹ is damped by Grimme's formula. Only one conformer counts, so entropies and free energies of floppy molecules are rough. All the methods share these terms, and the spin–orbit shift.", "charges_and_bond_orders": "Intrinsic charges and spin populations come from the DFT code's own form of intrinsic atomic orbitals, and bond orders are Wiberg–Mayer indices in similar orbitals.", "spin_orbit_coupling": "Its shift is that of self-consistent two-component PBE0, in a triple-zeta basis with spin–orbit core potentials on heavy atoms. A light degenerate radical has its first-order lowering instead, and a free F, Cl or Br atom has its hydride's shift plus that lowering (an atom's from the DFT code's built-in PBE atom)."}, "check_against_measurements": "On 30 measured transition metals' bond enthalpies (nearly all to F, Cl or methyl, and none of them to Zr or Hf), ωB97M-V is off by a mean of 18 kJ/mol (4.8%), and passes the marks that were set beforehand. Its changes between like molecules are 23% off, and 47 of the 49 clear ones have the right sign. The other methods' mean errors are PBE0-D3(BJ) 3.7%, r²SCAN-D4 6.2%, ωB97M(2) 5.3%, CCSD(T) 3.8% on 25. CCSD(T)'s leaves out 1 case with a free Cu atom or opposed spins, withheld by a rule made after this check showed that such values can be far off.", "check_of_the_search": "Of 139 random reactions that were searched again, with 2.5 times the effort and other random starts, 0 of 263 species and 2 of 32 saddles came out over 4 kJ/mol lower. The largest fall in a barrier was 41 kJ/mol (13%). The reaction enthalpies moved by a mean of 0.1 kJ/mol (0.04%). That leaves out 1 whose repeat hadn't ended.", "products_less_reactants": {"enthalpy_at_298_K_kJ_per_mol": {"ωB97M-V": 338.5, "PBE0-D3(BJ)": 349.9, "r²SCAN-D4": 361.9, "ωB97M(2)": 349.8, "CCSD(T)": 344.7}, "agreement": "The 5 values agree on its sign. They span 23 kJ/mol, or 7% of ωB97M-V's.", "its_parts_kJ_per_mol": {"ωB97M-V electronic energy": 346.9, "spin–orbit shift": -6.3, "PBE0-D3(BJ) zero-point energy": -4.4, "heating to 298 K": 2.4}, "PBE0-D3(BJ)_entropy_at_298_K_J_per_mol_K": 150, "ωB97M-V_Gibbs_energy_at_1_bar_kJ_per_mol": {"298 K": 294, "500 K": 264, "700 K": 234}, "D3(BJ)_dispersion's_part_of_PBE0's_value_kJ_per_mol": 10.3}, "the_broken_bond_in_PBE0-D3(BJ)": {"ligand": "Cl", "distances_Å": {"Ta–Cl": 2.313}, "bond_order": 0.96, "relaxed_force_constant_N_per_m": 226, "ligand's_intrinsic_charge_e": -0.3, "ligand's_Bader_charge_e": -0.55, "electronic_energy_to_part_the_unrelaxed_fragments_kJ_per_mol": 433, "their_relaxation_afterwards_kJ_per_mol": {"the rest": -75, "the ligand": 0}}, "ceilings_on_the_rate": {"method": "A rough ceiling, as no path was searched: the equilibrium constant, times the rate at which the two products would rejoin if every collision of hard spheres 5 Å across did so, and at most kT/h. A barrier to rejoining, a change of spin or the need to line up makes the real rate lower, perhaps by powers of ten. It's the forward rate alone, in the high-pressure limit, so a small molecule at a reactor's pressure can be far slower, and a surface far faster. The rates aren't checked against measurements, and an error of 10 kJ/mol changes one 8-fold at 300 °C. The methods share their entropies, whose error can be tenfold too, and isn't in the spread.", "200 °C": {"log10_of_the_rate_per_s": {"ωB97M-V": -19.7, "PBE0-D3(BJ)": -21.0, "r²SCAN-D4": -22.3, "ωB97M(2)": -21.0, "CCSD(T)": -20.4}, "spread_across_methods_in_powers_of_ten": 2.6, "in_ωB97M-V": {"set_by": "the products' parting", "ΔH_kJ_per_mol": 338, "log10_of_the_prefactor_of_exp(−ΔH/RT)_per_s": 17.6}}, "300 °C": {"log10_of_the_rate_per_s": {"ωB97M-V": -13.2, "PBE0-D3(BJ)": -14.3, "r²SCAN-D4": -15.4, "ωB97M(2)": -14.3, "CCSD(T)": -13.8}, "spread_across_methods_in_powers_of_ten": 2.1, "in_ωB97M-V": {"set_by": "the products' parting", "ΔH_kJ_per_mol": 338, "log10_of_the_prefactor_of_exp(−ΔH/RT)_per_s": 17.6}}, "400 °C": {"log10_of_the_rate_per_s": {"ωB97M-V": -8.7, "PBE0-D3(BJ)": -9.6, "r²SCAN-D4": -10.5, "ωB97M(2)": -9.6, "CCSD(T)": -9.2}, "spread_across_methods_in_powers_of_ten": 1.8, "in_ωB97M-V": {"set_by": "the products' parting", "ΔH_kJ_per_mol": 338, "log10_of_the_prefactor_of_exp(−ΔH/RT)_per_s": 17.5}}}, "species": [{"species": "TaCl4Br", "name": "bromotetrachlorotantalum", "formula": "BrCl4Ta", "spin": "singlet", "starts_relaxed": {"by the learned potential": 16, "by DFT, until clearly higher": 4}, "in_PBE0-D3(BJ)": {"bonds_to_the_centre": [{"ligand": "Cl", "count": 2, "distances_Å": {"Ta–Cl": 2.313}, "bond_order": 0.96, "relaxed_force_constant_N_per_m": 226, "ligand's_intrinsic_charge_e": -0.3}, {"ligand": "Cl", "count": 2, "distances_Å": {"Ta–Cl": 2.265}, "bond_order": 1.06, "relaxed_force_constant_N_per_m": 246, "ligand's_intrinsic_charge_e": -0.23}, {"ligand": "Br", "count": 1, "distances_Å": {"Ta–Br": 2.416}, "bond_order": 1.11, "relaxed_force_constant_N_per_m": 201, "ligand's_intrinsic_charge_e": -0.19}], "angles_degrees": {"Br–Ta–Cl": [90, 120], "Cl–Ta–Cl": [90, 121, 180]}, "centre's_charge_e": {"intrinsic": 1.25, "Bader": 2.55}, "dipole_moment_D": 0.24, "highest_filled_level_eV": -8.76, "orbital_gap_eV": 5.08, "zero_point_energy_kJ_per_mol": 16.0, "entropy_at_298_K_J_per_mol_K": 418, "strongest_harmonic_infrared_bands_[cm⁻¹,km/mol]": [[134, 12], [263, 24], [347, 15], [370, 177], [407, 130]], "atoms_Å": "Ta 0.000 0.000 0.000; Cl 1.456 1.794 -0.086; Cl 1.293 -0.971 1.585; Cl -1.445 -1.804 0.080; Cl 0.365 -0.395 -2.199; Br -1.794 1.476 0.663"}}, {"species": "TaCl3Br", "name": "bromotrichlorotantalum", "formula": "BrCl3Ta", "spin": "doublet", "⟨S²⟩_in_ωB97M-V": 0.753, "starts_relaxed": {"by the learned potential": 16, "by DFT, until clearly higher": 5}, "in_PBE0-D3(BJ)": {"bonds_to_the_centre": [{"ligand": "Cl", "count": 3, "distances_Å": {"Ta–Cl": 2.265}, "bond_order": 1.06, "relaxed_force_constant_N_per_m": 278, "ligand's_intrinsic_charge_e": -0.28}, {"ligand": "Br", "count": 1, "distances_Å": {"Ta–Br": 2.414}, "bond_order": 1.1, "relaxed_force_constant_N_per_m": 236, "ligand's_intrinsic_charge_e": -0.25}], "angles_degrees": {"Br–Ta–Cl": [103, 122], "Cl–Ta–Cl": [103, 124]}, "centre's_charge_e": {"intrinsic": 1.11, "Bader": 2.17}, "centre's_intrinsic_spin_population": 0.91, "dipole_moment_D": 0.13, "highest_filled_level_eV": -5.79, "orbital_gap_eV": 2.63, "zero_point_energy_kJ_per_mol": 11.6, "entropy_at_298_K_J_per_mol_K": 403, "strongest_harmonic_infrared_bands_[cm⁻¹,km/mol]": [[102, 3], [120, 1], [270, 31], [398, 104], [406, 99]], "atoms_Å": "Ta 0.000 0.000 0.000; Cl 0.670 -1.932 -0.974; Cl 1.089 1.970 -0.252; Cl 0.220 -0.436 2.211; Br -2.144 0.423 -1.025"}}, {"species": "Cl", "name": "chlorine atom", "formula": "Cl", "smiles": "[Cl]", "spin": "doublet", "⟨S²⟩_in_ωB97M-V": 0.752}], "run_times": ["search over shapes, conformers and spins, with the learned potential OrbMol-v2, 2 runs (5 to 6 atoms): 18 to 20 s each on 4 vCPUs (AMD EPYC).", "PBE0-D3(BJ) relaxations and vibrations, in the DFT code (6 atoms): 729 s on 8 vCPUs (AMD EPYC).", "single points in four functionals, with PBE0's charges and bond orders, in the DFT code (6 atoms): 121 s on 8 vCPUs (AMD EPYC).", "PBE0-D3(BJ) relaxations and vibrations, in the DFT code, 2 runs (1 to 5 atoms): 5 to 3,886 s each on 4 vCPUs (AMD EPYC, Intel Xeon).", "single points in four functionals, with PBE0's charges and bond orders, in the DFT code, 2 runs (1 to 5 atoms): 7 to 447 s each on 4 vCPUs (AMD EPYC, Intel Xeon).", "PBE0 single points without and with spin–orbit coupling, in the DFT code, 3 runs (2 to 6 atoms): 3 to 105 s each on 4 vCPUs (AMD EPYC).", "CCSD(T) in a triple-zeta basis, and MP2 in a quadruple-zeta one, in the DFT code, 2 runs (5 to 6 atoms): 108 to 734 s each on 16 vCPUs (AMD EPYC).", "CCSD(T) in a triple-zeta basis, and MP2 in a quadruple-zeta one, in the DFT code (1 atoms): 4 s on 4 vCPUs (AMD EPYC).", "PBE0-D3(BJ) single points of the two unrelaxed fragments, in the DFT code (5 atoms): 47 s on 4 vCPUs (AMD EPYC)."]}